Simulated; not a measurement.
{"formula": "CaNiAlSi2", "space_group": "I-4m2", "property": "electric field gradients and quadrupole couplings", "method": {"name": "r²SCAN", "program": "our DFT code", "known_error": "In our tests on 74 crystals, 83 quadrupole couplings of various elements lay typically 10% from the measured ones, and within 25% four times in five, though small ones can be far off."}, "notes": ["The gradients are for atoms at rest. Vzz is the tensor's principal value of largest size. A coupling is the size of eQVzz/h, for the isotope's tabulated quadrupole moment Q (Stone, IAEA, INDC(NDS)-0833, 2021).", "The gradient at Ni is less sure than the known error says. In our repeats of gradients over 0.3 × 10²¹ V/m² that passed our other checks, our DFT code's and VASP's sizes differed by over a quarter at 17 of 48 sites of Ni and 12 of 44 of Ir, against 4% of all others."], "caution": "Some of these results are doubtful; see the notes after them.", "structure": {"cell": {"a": 3.981, "c": 10.347}, "sites": [["Ca", "2a", 0, 0, 0], ["Ni", "2c", 0, 0.5, 0.25], ["Al", "2d", 0, 0.5, 0.75], ["Si", "4e", 0, 0, 0.3845]], "relaxed_in": "r²SCAN", "starting_structure": "a calculated one from the Alexandria database"}, "values": {"sites": {"Ca": {"Vzz_1e21_V_per_m2": 0.17, "asymmetry": 0.0, "isotope": "43Ca", "quadrupole_coupling_size_MHz": 0.17, "highest_NQR_line_MHz": 0.037}, "Ni": {"Vzz_1e21_V_per_m2": -0.49, "asymmetry": 0.0, "isotope": "61Ni", "quadrupole_coupling_size_MHz": 1.93, "highest_NQR_line_MHz": 0.964}, "Al": {"Vzz_1e21_V_per_m2": -0.92, "asymmetry": 0.0, "Vzz_axis": "along c", "isotope": "27Al", "quadrupole_coupling_size_MHz": 3.27, "highest_NQR_line_MHz": 0.981}, "Si": {"Vzz_1e21_V_per_m2": 1.7, "asymmetry": 0.21}}}, "ground_state": {"method": "r²SCAN", "program": "our DFT code", "energy_above_hull_meV_per_atom": 29, "magnetic_order": "none"}, "notes_on_the_results": {"notes": ["By Löwdin's projections, Al's p orbital along the axis of Vzz holds 0.78 electrons, and the two across it 0.75 each on average. These counts move charge from anions to cations, so they compare only between sites with like neighbours, and to about 0.03 electron. In our tests an imbalance of under 0.2 electron followed the gradient poorly.", "At Ca, Ni and Si, a coarser mesh of k-points may change the gradient by up to a quarter, or by 0.04 × 10²¹ V/m² where it is small."]}, "run_times": {"this_property": ["Our DFT code, r²SCAN single point with electric field gradients, 2 runs (5 atoms): 13 s (2,304 k-points) and 41 s (5,400 k-points) on 4 vCPUs (AMD EPYC).", "Our DFT code, r²SCAN single point (5 atoms, 1,125 k-points): 10 s on 4 vCPUs (AMD EPYC).", "Together these used 4.3 vCPU-minutes."]}}